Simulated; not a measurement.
{"formula": "CsAgPtBr6", "space_group": "P312", "property": "effective masses", "method": {"name": "r²SCAN+rVV10 without spin–orbit coupling or phonons, as the bare bands' conductivity masses, averaged over each edge's carriers at 300 K", "program": "The DFT code and BoltzTraP2 26.3.1"}, "notes": ["A carrier's mass is the harmonic mean over directions.", "The distance to the next band is the least at one k-point, among the states within 0.1 eV of the edge.", "Coordinates of k are in the reciprocal axes of the conventional cell.", "The remaining notes are on the crystal's structure and ground state.", "r²SCAN+rVV10 puts Cu's and Ag's filled d levels too high, so such a compound's gap is typically 1 to 2 eV too narrow, and can close."], "caution": "Some of these results are doubtful; see the notes after them.", "values": {"electron_mass_mₑ": 4.9, "electron_masses_by_direction_mₑ": {"in the ab plane": 4.8, "along c": 5.2}, "electron_density_of_states_mass_mₑ": 8.2, "effective_density_of_conduction_states_at_300_K_per_cm3": 5.9e+20, "conduction_bottom_at": "near k = (0.67, −0.33, 0.08)", "distance_to_the_next_conduction_band_eV": 0.05, "hole_mass_mₑ": 12, "hole_masses_by_direction_mₑ": {"in the ab plane": 11, "along c": 15}, "hole_density_of_states_mass_mₑ": 12, "effective_density_of_valence_states_at_300_K_per_cm3": 9.9e+20, "valence_top_at": "near k = (0.33, 0.33, 0.17)", "distance_to_the_next_valence_band_eV": 0.0}, "structure": {"cell": {"a": 6.97, "c": 7.847}, "sites": [["Cs", "1a", 0, 0, 0], ["Ag", "1d", "1/3", "2/3", 0.5], ["Pt", "1f", "2/3", "1/3", 0.5], ["Br", "6l", 0.382, 0.0386, 0.6837]], "relaxed_in": "r²SCAN+rVV10", "starting_structure": "a calculated one from the Alexandria database"}, "ground_state": {"method": "r²SCAN+rVV10", "program": "dft", "energy_above_hull_meV_per_atom": 106, "magnetic_order": "none"}, "notes_on_the_results": {"notes": ["The gap of these bands, 1.20 eV, is well under HSE06's with spin–orbit coupling, 2.14, so their edges may be other states than the real ones, or have other shapes."], "on_the_method": {"known_error": "We have no test on bands as narrow as its electrons' and holes', whose masses depend strongly on the functional, and whose real carriers often hop as small polarons."}}, "run_times": {"this_property": ["r²SCAN+rVV10 single point with band energies, 3 runs (9 atoms, 48 k-points): from 19 s (bands at 1 k-point) to 29 s (bands at 33 k-points) on 4 vCPUs (Intel Xeon), summing to 73 s.", "r²SCAN+rVV10 single point with band energies, 3 runs (9 atoms, 48 k-points): from 19 s (bands at 178 k-points) to 33 s (bands at 320 k-points) on 16 vCPUs (Intel Xeon), summing to 78 s.", "BoltzTraP2, band interpolation and Boltzmann transport (9 atoms, 4 bands, 216 irreducible k-points): 3 s on 4 vCPUs (AMD EPYC).", "Together these used 26 vCPU-minutes."]}}